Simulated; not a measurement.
{"title": "On α-AlF₃(01-12) at its fivefold site, Al(CH₃)₃ hands one CH₃ to one Al atom, and leaves with one of the surface's halogen atoms", "sort": "barrier of a ligand exchange", "process": "A model of a step in thermal atomic layer etching. Materials and reagents are varied systematically, so this pair needn't be a known or workable etch.", "equation": "F* + Al(CH₃)₃ → CH₃* + AlF(CH₃)₂", "notation": "A star marks what is bound to the surface. Each gas is the one written molecule, though some would condense or form dimers, as those of Al and Ga do strongly.", "surface": "α-AlF₃(01-12) at its fivefold site. The reacting atom is one of the top Al atoms, chosen for its low coordination. It starts with 5 F as neighbours, of which no F is terminal. Only paths that hand the ligand to that atom were searched.", "series": [{"series": "On fluorides and fluorinated surfaces, Al(CH₃)₃ hands one CH₃ to a metal atom, and leaves with one of the surface's halogen atoms", "what_changes": "the surface", "here": "α-AlF₃(01-12) at its fivefold site"}, {"series": "On surfaces of AlF₃, Al(CH₃)₃ hands one CH₃ to a metal atom, and leaves with one of the surface's halogen atoms", "what_changes": "the face or the site", "here": "α-AlF₃(01-12) at its fivefold site"}, {"series": "On the fivefold site of the (01-12) face of a trifluoride of corner-sharing octahedra, Al(CH₃)₃ hands one CH₃ to a metal atom, and leaves with one of the surface's halogen atoms", "what_changes": "the compound", "here": "AlF₃"}, {"series": "On α-AlF₃(01-12) at its fivefold site, a reagent hands one CH₃ to one Al atom, and leaves with one of the surface's halogen atoms", "what_changes": "the reagent", "here": "Al(CH₃)₃"}, {"series": "On α-AlF₃(01-12) at its fivefold site, M(CH₃)₃ hands one CH₃ to one Al atom, and leaves with one of the surface's halogen atoms", "what_changes": "the central atom M", "here": "Al"}, {"series": "On α-AlF₃(01-12) at its fivefold site, a compound of Al hands one CH₃ to one Al atom, and leaves with one of the surface's halogen atoms", "what_changes": "the ligands that stay", "here": "Al(CH₃)₃"}, {"series": "On α-AlF₃(01-12) at its fivefold site, Al(CH₃)₂L hands one L to one Al atom, and leaves with one of the surface's halogen atoms", "what_changes": "the ligand L", "here": "CH₃"}, {"series": "On α-AlF₃(01-12) at its fivefold site, Al(CH₃)₃ hands one CH₃ after another to one Al atom", "what_changes": "the number that the atom has already", "here": 0}, {"series": "On α-AlF₃(01-12) at its fivefold site, AlL₃ hands one L to one Al atom, and leaves with one of the surface's halogen atoms", "what_changes": "the ligand L", "here": "CH₃"}], "method": {"slab": "The slab was cut from the crystal, at r²SCAN+rVV10's lattice, as a stoichiometric and nonpolar one whose ending the learned potential PET-MAD chose. Both its sides were relaxed in r²SCAN+rVV10 before its lowest atoms were held. For this record DFT relaxed all but the 56 held atoms of the slab's 192 (Al₄₈F₁₄₄), in a periodic cell of 13.87 by 13.87 Å at 88° (1.92 nm²) that is 27.5 Å high.", "dft": "Plane-wave PAW DFT, with a cutoff of 570 eV (around which the plane waves fade out), the Γ point alone, Gaussian smearing of 0.02 eV and a dipole correction. Each gas is one molecule in a box, at the same cutoff. Structures were converged on r²SCAN+rVV10's own forces, to 0.03 eV/Å unless a doubt says otherwise, by our optimiser, in which a learned potential only chooses the next point. Each energy is then a single point with a search for lower electronic states, magnetic ones included. The values in HSE06-D3(BJ), rev-vdW-DF2, RPBE and ωB97M-V are such single points on r²SCAN+rVV10's structures, and not those methods' own minima or saddles. RPBE has no dispersion term, so can put a state that dispersion binds, as it does a large adsorbed molecule, far too high.", "search": "Paths were searched with the potential PET-MAD (PET-MAD-S 1.6, learned from r²SCAN without spin), with D3(BJ) added. From 48 choices of reacting atoms it relaxed 217 poses with the bonds half made, tried to climb from 42 of them to saddles, and drove the bonds from 20 other starts, and found 25 paths, repeats included. The choices were of these sorts: Al goes to a terminal F that isn't bonded to that Al atom; Al goes to a bridging F of the same Al atom; Al goes to a bridging F that isn't bonded to that Al atom. 4 of the lowest paths were then tried in DFT. The record gives one that runs downhill from the gas if there is one, and otherwise the lowest, preferring those without side reactions. A lower path, or another reaction altogether, may exist. Any barrier between the gas and the path's start wasn't searched for in DFT. Where a path's products lie above its saddle, it was ranked mostly by their energy in the potential. The potential also searched for deeper bound states, from about 30 starts in which the ligand had already passed.", "warnings": "The optimiser's points go through the program's interface for dynamics, which can warn of a trajectory's energy whenever the search jumps to an unrelated structure. A real change of electronic state at a given structure shows against its single point, and is then listed as a doubt."}, "known_errors": ["This sort missed our check against the temperatures at which chlorosilanes begin to exchange Cl for F on fluoride powders, which tests only an order. Over 14 cases, the path's highest point over the free reagent in r²SCAN+rVV10 put 16 of 22 like pairs (73%) in the measured order, where the mark was 75% and chance gives 50%. No other reagent or sort of surface was tested. Si(CH₃)₄, which doesn't react, lay above SiCl₄ on 5 of the 5 fluorides that have both values, where the mark was 5 of 6. No single step's measured barrier was found.", "A search with twice the effort and another seed led DFT to a highest saddle or a product over 0.1 eV lower in 8 of 28 repeated cases (by up to 1.19 eV), and to another sort of outcome in 3. On bare oxides alone, it found a lower one in 4 of 7. A finer k-mesh changed 14 cases' energies by 0.003 eV on average (0.4% of their mean size), and by at most 0.01.", "Molecules and crystals passed our check of the changes between like cases, against measured or tabulated enthalpies, which include the vibrations that these energies lack. r²SCAN+rVV10's mean errors, with their shares of the enthalpies' mean size, were 0.17 eV (5%) for 19 sublimations of halides, 0.10 eV (9%) for 13 gaseous dimers and adducts, 0.31 eV (33%) for 9 gas reactions that each exchange two to four F for Cl (half of it from InF₃ alone) and 0.33 eV (35%) for 4 reactions that form gaseous acetylacetonates. In the first two groups its values mostly lie above the enthalpies. On r²SCAN+rVV10's structures the four shares were 4, 8, 50 and 52% in HSE06-D3(BJ); 11, 10, 39 and 46% in rev-vdW-DF2; 43, 42, 41 and 53% in RPBE; 4, 5, 35 and 24% in ωB97M-V.", "Energies are electronic ones, extrapolated to no smearing, with no zero-point, thermal or entropy terms and no spin–orbit coupling. They hold for this slab and coverage, and the slab's size wasn't varied for this case."], "doubts": ["Some of these results are doubtful; see the notes after them."], "reacting_bonds": {"site_and_mechanism": "Al goes to a terminal F that isn't bonded to that Al atom", "bonds_to_form": ["C194–Al16", "Al193–F183"], "bonds_to_break": ["Al193–C194"]}, "outcome": "No saddle was found on this path. The atoms were dragged into the product's bonding, and fell out of it when they were let go. So as far as it was followed, this path needs only the rise to the products apart. The rest of the way to the gas wasn't calculated. Off this path, a larger rise is the leaving molecule's desorption (with any later settling of the surface), after the exchange, from the most strongly bound state that a separate search found.", "values": [{"quantity": "rise with no saddle", "definition": "The energy of the products apart less that of the path's start. r²SCAN+rVV10 found no saddle on the way. The other methods didn't test for one.", "eV": {"HSE06-D3(BJ)": 2.55, "rev-vdW-DF2": 2.26, "RPBE": 1.43, "ωB97M-V": 2.53}}, {"quantity": "adsorption energy", "definition": "The energy of the path's start less that of the reactants apart. It's negative where the gas binds. That state is a chemically bound adduct, with Al193–F183 formed. Only places near the reacting sites were searched.", "eV": {"r²SCAN+rVV10": -1.95, "HSE06-D3(BJ)": -1.83, "rev-vdW-DF2": -1.63, "RPBE": -0.65, "ωB97M-V": -1.87}, "agreement": "The slab's 4 methods with dispersion agree on the sign, and span 0.32 eV, or 16% of r²SCAN+rVV10's value. RPBE, without dispersion, has the same sign as r²SCAN+rVV10."}, {"quantity": "reaction energy", "definition": "The energy of the products apart less that of the reactants apart. It's negative where the step releases energy. The surface after was relaxed from this path's end, and may not be in its lowest form.", "eV": {"r²SCAN+rVV10": 0.71, "HSE06-D3(BJ)": 0.72, "rev-vdW-DF2": 0.62, "RPBE": 0.78, "ωB97M-V": 0.66}, "agreement": "The slab's 4 methods with dispersion agree on the sign, and span 0.10 eV, or 14% of r²SCAN+rVV10's value. RPBE, without dispersion, has the same sign as r²SCAN+rVV10."}, {"quantity": "energy of the deepest bound state that a separate search found", "definition": "From the reactants apart. The potential proposed it, and DFT relaxed it. The way into it wasn't calculated. In it the exchange is done, and the molecule that is to leave is still adsorbed. It has the bonds Al16–C194 1.96, Al34–F183 1.78, F180–Al193 1.84, F183–Al193 1.82, Al193–C198 1.93 and Al193–C202 1.94 Å.", "eV": {"r²SCAN+rVV10": -2.42, "HSE06-D3(BJ)": -2.26, "rev-vdW-DF2": -2.11, "RPBE": -1.08, "ωB97M-V": -2.38}, "agreement": "The slab's 4 methods with dispersion agree on the sign, and span 0.31 eV, or 13% of r²SCAN+rVV10's value. RPBE, without dispersion, has the same sign as r²SCAN+rVV10."}, {"quantity": "rise from that state", "definition": "The energy of the leaving gas and the surface after the step, less that state's. It is the leaving molecule's desorption (with any later settling of the surface), after the exchange, from the most strongly bound state that a separate search found. It matters only if the molecule reaches that state. The other values count from the path's own states.", "eV": {"r²SCAN+rVV10": 3.14, "HSE06-D3(BJ)": 2.98, "rev-vdW-DF2": 2.73, "RPBE": 1.86, "ωB97M-V": 3.04}, "agreement": "The slab's 4 methods with dispersion span 0.41 eV, or 13% of r²SCAN+rVV10's value."}], "notes": ["DFT also converged a saddle of a proposed path, at -1.63 eV from the reactants apart, which isn't on the path that is given."], "states": {"about": "All of these are r²SCAN+rVV10's, unless a key names another method. An atom's number is its place in the cell, and a bonded neighbour is any atom within about 1.3 times the sum of the covalent radii, which at a saddle can be a mere contact. Energies count from the surface before the step, with any arriving gas far away. Stiff vibrations are the harmonic ones above 1300 cm⁻¹, of the atoms around the reacting bonds alone. A slab's gap and edges are those of the whole thin slab at its k-points, surface states and underside included, so they aren't the material's own. Where a molecule has no bound empty level, its LUMO is a state of its box. The dipole is the whole cell's, and is positive where its positive end is on top.", "in_order": [{"state": "the surface before the step", "is": "a minimum", "bonded_neighbours_Å": {"Al16": "F102 1.73, F103 1.75, F101 1.76, F100 1.76, F104 1.76", "F183": "Al45 1.66"}, "bader_charges_e": {"F183": -0.87}, "gap_eV": {"r²SCAN+rVV10": 6.76, "HSE06-D3(BJ)": 8.19}, "band_edges_from_the_vacuum_eV": {"r²SCAN+rVV10": {"highest_filled": -10.18, "lowest_empty": -3.42}, "HSE06-D3(BJ)": {"highest_filled": -11.36, "lowest_empty": -3.17}}, "dipole_e_Å": 0.0}, {"state": "the arriving gas", "is": "a molecule of AlC₃H₉", "lengths_Å": {"Al193–C194": 1.95}, "stiff_vibrations_per_cm": [1443, 1446, 3009, 3071, 3098], "bonded_neighbours_Å": {"Al193": "C194 1.95, C198 1.95, C202 1.95", "C194": "H195 1.09, H196 1.09, H197 1.10, Al193 1.95"}, "bader_charges_e": {"Al193": 2.35, "C194": -0.75}, "homo_lumo_gap_eV": {"r²SCAN+rVV10": 5.76, "HSE06-D3(BJ)": 6.42}}, {"state": "the path's start", "is": "a minimum", "energy_eV": -1.95, "lengths_Å": {"C194–Al16": 2.03, "Al193–F183": 1.85, "Al193–C194": 2.26}, "stiff_vibrations_per_cm": [1444, 1456, 2979, 3133, 3168], "bonded_neighbours_Å": {"Al16": "F103 1.79, F101 1.81, F104 1.84, F102 1.88, F100 1.88, C194 2.03", "F183": "Al45 1.78, Al193 1.85", "Al193": "F183 1.85, C198 1.93, C202 1.95, C194 2.26, H196 2.01", "C194": "H197 1.09, H195 1.09, H196 1.10, Al16 2.03, Al193 2.26"}, "bader_charges_e": {"Al16": 2.62, "F183": -0.91, "Al193": 2.41, "C194": -0.78, "sum over the atoms from the gas": 0.15}, "gap_eV": {"r²SCAN+rVV10": 4.57, "HSE06-D3(BJ)": 5.47}, "dipole_e_Å": 0.71, "other_bonds_since_the_reactants": "Al193–H196 formed"}, {"state": "the path's end", "is": "no minimum, but the point to which the atoms were dragged", "energy_eV": 0.3, "lengths_Å": {"C194–Al16": 1.96, "Al193–F183": 1.68, "Al193–C194": 3.98}, "other_bonds_since_the_reactants": "Al45–F183 parted"}, {"state": "the surface after the step", "is": "a minimum", "lengths_Å": {"C194–Al16": 1.96}, "stiff_vibrations_per_cm": [1438, 1463, 2955, 3055, 3094], "bonded_neighbours_Å": {"Al16": "F103 1.81, F101 1.83, F104 1.85, F102 1.94, F100 1.96, C194 1.96", "C194": "H196 1.09, H197 1.09, H195 1.10, Al16 1.96"}, "bader_charges_e": {"Al16": 2.59, "C194": -0.69}, "gap_eV": {"r²SCAN+rVV10": 4.18, "HSE06-D3(BJ)": 5.11}, "band_edges_from_the_vacuum_eV": {"r²SCAN+rVV10": {"highest_filled": -7.57, "lowest_empty": -3.38}, "HSE06-D3(BJ)": {"highest_filled": -8.26, "lowest_empty": -3.16}}, "dipole_e_Å": 0.27}, {"state": "the leaving gas", "is": "a molecule of AlC₂H₆F", "lengths_Å": {"Al193–F183": 1.66}, "bonded_neighbours_Å": {"F183": "Al193 1.66", "Al193": "F183 1.66, C198 1.94, C202 1.94"}, "bader_charges_e": {"F183": -0.89, "Al193": 2.41}, "homo_lumo_gap_eV": {"r²SCAN+rVV10": 6.15, "HSE06-D3(BJ)": 6.69}}]}, "structures": {"about": "Positions in Å of the reacting groups and the atoms that hold them, with the vacuum along +z. The minima and saddles are r²SCAN+rVV10's. The slab is periodic in its plane, so two bonded atoms may be printed a cell apart.", "the path's start": "Al16 10.98 3.82 14.82; Al45 14.46 3.85 14.80; F100 12.77 4.15 14.38; F101 10.73 5.60 15.00; F102 10.62 4.11 13.01; F103 9.22 3.51 15.03; F104 11.23 2.07 14.33; F183 14.26 4.15 16.54; Al193 13.38 3.50 18.03; C194 11.50 3.58 16.77; H195 11.94 4.56 16.96; H196 12.15 2.70 16.65; H197 10.69 3.35 17.45; C198 13.40 4.94 19.31; H199 13.01 5.88 18.91; H200 12.81 4.71 20.20; H201 14.42 5.14 19.66; C202 14.00 1.67 18.24; H203 14.04 1.37 19.29; H204 13.35 0.93 17.74; H205 15.01 1.54 17.85", "the surface after the step": "Al16 11.03 3.82 14.89; Al45 14.47 3.81 14.59; F100 12.84 4.18 14.22; F101 10.73 5.62 14.99; F102 10.64 4.11 13.02; F103 9.24 3.53 15.08; F104 11.24 2.07 14.31; C194 11.75 3.65 16.71; H195 12.51 4.41 16.93; H196 12.18 2.67 16.95; H197 10.97 3.81 17.46", "the deeper bound state": "Al16 11.02 3.83 14.91; Al34 4.06 3.85 14.73; F100 12.83 4.17 14.30; F101 10.72 5.62 14.98; F102 10.63 4.10 13.03; F103 9.21 3.56 15.11; F104 11.21 2.08 14.34; F180 7.08 4.21 16.48; F183 4.53 3.57 16.42; Al193 5.82 3.67 17.70; C194 11.66 3.65 16.75; H195 10.83 3.62 17.47; H196 12.26 4.52 17.05; H197 12.24 2.75 16.95; C198 5.41 5.22 18.77; H199 4.60 5.02 19.48; H200 6.27 5.55 19.36; H201 5.09 6.08 18.17; C202 6.34 1.87 18.22; H203 5.78 1.11 17.67; H204 7.41 1.70 18.05; H205 6.16 1.68 19.28"}, "notes_on_the_results": {"doubts": ["Another proposed path, which might be lower, came to nothing in DFT. The path has a hump, at which no saddle was found."]}, "run_times": ["search for a molecule's low forms with the learned potential OrbMol-v2, 2 runs (10 to 13 atoms): 18 s each on 8 vCPUs (AMD EPYC).", "search for the step's paths with the learned potential PET-MAD and D3(BJ) (205 atoms): 7,192 s on 16 vCPUs (Intel Xeon).", "r²SCAN+rVV10 relaxation, with the learned potential PET-MAD choosing the steps, 13 runs (192 to 205 atoms): 77 to 373 s each on 16 vCPUs (AMD EPYC, Intel Xeon).", "r²SCAN+rVV10 single point, with a search for lower electronic states, 15 runs (192 to 205 atoms): 75 to 347 s each on 16 vCPUs (AMD EPYC, Intel Xeon).", "r²SCAN+rVV10 relaxation of a molecule in the DFT code, with the learned potential PET-MAD choosing the steps, 3 runs (10 to 13 atoms): 21 to 90 s each on 8 vCPUs (AMD EPYC, Intel Xeon).", "r²SCAN+rVV10 single point of a molecule in the DFT code, with a search for lower electronic states, 5 runs (10 to 13 atoms): 26 to 69 s each on 8 vCPUs (AMD EPYC, AMD EPYC 9755).", "r²SCAN+rVV10 search for saddles and their ends in the DFT code, with the learned potential PET-MAD choosing the steps (205 atoms): 8,028 s on 16 vCPUs (AMD EPYC).", "rev-vdW-DF2 single point of a molecule in the DFT code, with a search for lower electronic states, 4 runs (10 to 13 atoms): 19 to 44 s each on 8 vCPUs (AMD EPYC, AMD EPYC 9755).", "RPBE single point of a molecule in the DFT code, with a search for lower electronic states, 4 runs (10 to 13 atoms): 11 to 19 s each on 8 vCPUs (AMD EPYC, Intel Xeon).", "HSE06-D3(BJ) single point of a molecule in the DFT code, with a search for lower electronic states, 4 runs (10 to 13 atoms): 29 to 50 s each on 8 vCPUs (AMD EPYC, AMD EPYC 9755).", "ωB97M-V single point of a molecule in the DFT code, with a search for lower electronic states, 2 runs (10 to 13 atoms): 118 to 155 s each on 8 vCPUs (AMD EPYC, AMD EPYC 9755).", "rev-vdW-DF2 single point, with a search for lower electronic states, 4 runs (192 to 205 atoms): 48 to 94 s each on 16 vCPUs (AMD EPYC).", "RPBE single point, with a search for lower electronic states, 4 runs (192 to 205 atoms): 39 to 55 s each on 16 vCPUs (AMD EPYC).", "HSE06-D3(BJ) single point, with a search for lower electronic states, 2 runs (192 to 205 atoms): 21 to 22 s each on one H100.", "ωB97M-V single point, with a search for lower electronic states, 3 runs (192 to 195 atoms): 36 to 50 s each on one H200.", "rev-vdW-DF2 single points on 2 structures in the DFT code, with a search for lower electronic states (205 atoms): 619 s on 16 vCPUs (Intel Xeon).", "RPBE single points on 2 structures in the DFT code, with a search for lower electronic states (205 atoms): 182 s on 16 vCPUs (Intel Xeon).", "HSE06-D3(BJ) single points on 2 structures in the DFT code, with a search for lower electronic states (205 atoms): 1,051 s on 16 vCPUs (AMD EPYC).", "ωB97M-V single points on 2 structures in the DFT code, with a search for lower electronic states (205 atoms): 8,871 s on 16 vCPUs (AMD EPYC 9755).", "r²SCAN+rVV10 force constants by finite differences in the DFT code, 3 runs (192 to 205 atoms): 584 to 1,975 s each on 16 vCPUs (AMD EPYC).", "r²SCAN+rVV10 force constants by finite differences in the DFT code, 2 runs (10 to 13 atoms): 174 to 324 s each on 8 vCPUs (AMD EPYC, Intel Xeon).", "search for bound states with the learned potential PET-MAD and D3(BJ) (205 atoms): 844 s on 16 vCPUs (AMD EPYC).", "ωB97M-V single point, with a search for lower electronic states (205 atoms): 47 s on one H100.", "HSE06-D3(BJ) single point, with a search for lower electronic states, 2 runs (192 to 195 atoms): 16 to 19 s each on one H200.", "search for low forms with the learned potential PET-MAD and D3(BJ) (195 atoms): 1,954 s on 16 vCPUs (Intel Xeon).", "r²SCAN+rVV10 relaxation of a molecule in the DFT code, with the learned potential OrbMol-v2 choosing the steps, 2 runs (10 to 13 atoms): 20 to 28 s each on 16 vCPUs (AMD EPYC).", "a run of the DFT code that needed more memory, 2 runs (10 to 13 atoms): 31 to 49 s each on 8 vCPUs (AMD EPYC).", "ωB97M-V single point of a molecule in the DFT code, with a search for lower electronic states, 2 runs (10 to 13 atoms): 19 s each on one H200."]}